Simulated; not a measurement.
{"formula": "Na2Fe3Cl8", "space_group": "R-3", "property": "electric field gradients and quadrupole couplings", "method": {"name": "r²SCAN+U (U = 2.5 eV on Fe)", "program": "dft", "known_error": "In our tests on 74 crystals, none a known magnet or with a U, 83 quadrupole couplings lay typically 10% from the measured ones, but small ones can be far off, and in four salts with nearly degenerate d orbitals Fe's Mössbauer splittings were mostly 1.6 to 3 times too large."}, "notes": ["The gradients are for atoms at rest. Vzz is the tensor's principal value of largest size. A coupling is the size of eQVzz/h, for the isotope's tabulated quadrupole moment Q (Stone, IAEA, INDC(NDS)-0833, 2021). A site's number counts its element's sites in the structure's order.", "The gradients are those of the magnetic state, whose order, uneven filling of the orbitals or slight distortion can give a site a gradient or an asymmetry that the structure's symmetry forbids. Where it makes a site's atoms differ, the largest is given. An NQR line leaves out the hyperfine field of that order, which would split it.", "The remaining notes are on the crystal's structure and ground state.", "In our tests on five chlorides and bromides, the gap in r²SCAN with a U was up to 1.5 eV too narrow.", "r²SCAN+U can choose the wrong magnetic order, or give one to a crystal that really has none.", "With a U, an order of the d orbitals can distort a crystal far more than it really does."], "caution": "The crystal's structure or ground state is in some doubt; see the notes after the results.", "values": {"sites": {"Na": {"Vzz_1e21_V_per_m2": -0.55, "asymmetry": 0.0, "isotope": "23Na", "quadrupole_coupling_size_MHz": 1.38, "highest_NQR_line_MHz": 0.689}, "Fe": {"Vzz_1e21_V_per_m2": 18.7, "asymmetry": 0.1}, "Cl1": {"Vzz_1e21_V_per_m2": -2.77, "asymmetry": 0.0, "Vzz_axis": "along c", "isotope": "35Cl", "quadrupole_coupling_size_MHz": 5.47, "highest_NQR_line_MHz": 2.73}, "Cl2": {"Vzz_1e21_V_per_m2": -6.56, "asymmetry": 0.35, "Vzz_axis": "at 88° to its shortest bond (to Fe)", "isotope": "35Cl", "quadrupole_coupling_size_MHz": 13.0, "highest_NQR_line_MHz": 6.61}}}, "structure": {"cell": {"a": 7.317, "c": 19.52}, "sites": [["Na", "6c", 0, 0, 0.3411], ["Fe", "9d", 0.5, 0, 0.5], ["Cl", "6c", 0, 0, 0.096], ["Cl", "18f", 0.0158, 0.5004, 0.905]], "relaxed_in": "r²SCAN+U (U = 2.5 eV on Fe)", "starting_structure": "a calculated one, made by putting other elements into a structure from the Materials Project or the Crystallography Open Database and relaxing it with the learned potential PET-OMat"}, "ground_state": {"method": "r²SCAN+U", "program": "dft", "energy_above_hull_meV_per_atom": 0, "magnetic_order": "antiferromagnetic", "kind_of_order_is_decided_in_this_method": false}, "notes_on_the_results": {"notes": ["By Löwdin's projections, Cl1's p orbital along the axis of Vzz holds 1.90 electrons, and the two across it 1.86 each on average; Cl2's p orbital along the axis of Vzz holds 1.95 electrons, and the two across it 1.86 each on average. These counts move charge from anions to cations, so they compare only between sites with like neighbours, and to about 0.03 electron. In our tests an imbalance of under 0.2 electron followed the gradient poorly.", "The remaining notes are on the crystal's structure and ground state.", "The crystal's relaxation began in space group R-3m with 13 atoms in the primitive cell, and didn't keep that symmetry.", "The magnetic order is undecided, since the lowest states are too close to rank with confidence.", "The electrons with a U may settle in several states, and this is the lowest that a search found in this cell."]}, "run_times": {"this_property": ["r²SCAN+U single point with electric field gradients (26 atoms, 64 k-points, spin-polarised): 24 s on 16 vCPUs (Intel Xeon).", "r²SCAN+U single point (26 atoms, 64 k-points, spin-polarised): 14 s on 16 vCPUs (AMD EPYC).", "Together these used 10 vCPU-minutes."]}}